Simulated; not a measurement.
{"fragment": "TaN", "formula": "TaN", "face": "ε-TaN(10-11)", "about": "Part of a network of reactions for the thermal atomic layer deposition of TaN on itself. The slab was cut from the crystal at rev-vdW-DF2's lattice (a = 5.210, c = 2.913 Å), and is 9.2 Å thick, with its lowest 58% of atoms held and N outermost. In rev-vdW-DF2 it had the lowest surface energy of 12 endings with the film's own formula, of 4 low-index faces that aren't polar, each in its smallest cell. In rev-vdW-DF2's tests of this slab with Cl, CO and an adatom, a finer k-mesh than the energies' moved an energy of adsorption by up to 0.02 eV (0.7%), a wider cell (where the site was the same) by 0.006 eV (0.3%), and more held layers by 0.03 eV (1.1%), where the percentages are of those energies' mean size. Vibrations are taken on a rigid slab, so by the reduced mass the stretch of a bond to one of its N, other than H's, can be a quarter or more too low. The film is taken to be this form of the crystal, though it may grow in another, or be amorphous.", "method": "Plane-wave PAW DFT. rev-vdW-DF2 made the structures and vibrations, from starts that learned potentials proposed, and r²SCAN+rVV10, optB88-vdW and RPBE are single points on those structures. optB88-vdW is close kin to rev-vdW-DF2, so their agreement shows little, and RPBE has no dispersion, so it binds large fragments too weakly. A star marks what is adsorbed. Each fragment is alone in its cell on a clean face, where a film that grows is crowded and rough. Energies are electronic, with no zero-point energy unless they say so. The slab is Ta48N48, with its lowest 56 atoms held, in a cell of 1.12 nm² by 25 Å, with a dipole correction. Its k-mesh is 2×2 shifted for structures and 3×3 shifted for energies, which are extrapolated from a Gaussian smearing of 0.2 eV. Each energy had a search for lower electronic states. rev-vdW-DF2's also tested for a magnet, and the other methods have spin only where it found one. Free molecules and solids were relaxed in rev-vdW-DF2 too, in cells and meshes of their own, and each method has one cutoff for them and the slab. Atoms count as bonded within 1.22 times the sum of their covalent radii plus 0.1 Å, and hollows of different stacking aren't told apart. Wavenumbers are with the slab held still, so by the reduced mass the stretch of a bond to one of its atoms is too low, by up to about half where that atom is much the lighter.", "search": "The learned potential PET-MAD relaxed 40 starts, which were made by docking it at random sites. It then tried 16 changes to the lowest. Another learned potential relaxed 48 more starts. DFT relaxed 4 of the proposed structures.", "known_errors": ["Against 9 binding energies of H, O and small molecules on Ru, Rh and Ir, derived from measurements, the mean absolute error was 0.33 eV (29% of the mean size) in rev-vdW-DF2, 0.49 (43%) in r²SCAN+rVV10, 0.33 (29%) in optB88-vdW and 0.29 (25%) in RPBE. In rev-vdW-DF2, all of them were too strong. RPBE's error is mostly that of NH₃ and two alkanes, which it binds too weakly or not at all. In rev-vdW-DF2, 7 differences between them of over 0.2 eV (0.61 on average) were 25% off, and 100% had the right sign. So rev-vdW-DF2 missed our pass mark (0.2 eV and 25%, with differences under 50% off and 85% right in sign). Trends between faces are barely tested. No measured case had a halogen, a precursor or a large ligand, or was on Mo or a compound.", "In all 26 whole reactions that were checked against tabulated enthalpies (of metal halides, carbonyls and RuO₄), all four methods put the way from the gaseous precursor to the film too far uphill, by a mean 1.6 to 1.9 eV a molecule (47% to 57% of the mean size). Their spread doesn't show this error, and how it's shared among the steps is unknown.", "A random 75 early fragments were searched again, about three times as hard and from another seed. In rev-vdW-DF2 that found a state over 0.1 eV lower (3% of a mean formation energy) in 6 of them, by at most 0.8 eV. The larger ones among them had had about 50 to 65 starts on PET-MAD, where later ones have 112."], "formation_energy_eV": {"reaction": "Ta(solid) + NH3(g) → TaN* + 1.5 H2(g)", "rev-vdW-DF2": -0.41, "r²SCAN+rVV10": -0.32, "optB88-vdW": -0.61, "RPBE": -0.02, "range": "0.59 eV, 174% of their mean size (0.29 eV without RPBE)", "signs": "too near zero to tell"}, "in_rev-vdW-DF2": {"bonded": "Ta to 1 N and 4 Ta; N to 2 Ta", "bonds_to_the_slab_Å": {"Ta1–N(s)": [2.12], "Ta1–Ta(s)": [2.66, 2.87, 3.12, 3.15], "N2–Ta(s)": [2.07, 2.21]}, "own_bonds_Å": {"Ta1–N2": 1.9}, "bader_charge_e": -0.58, "bader_charges_e": {"Ta1": 0.88, "N2": -1.46}, "work_function_eV": {"clean": 4.28, "with_it": 4.03}, "d_band_centre_of_the_bonded_atoms_when_clean_eV": 0.9, "largest_move_of_a_slab_atom_Å": 0.25, "wavenumbers_cm-1": "104 128 168 331 511 719", "poses_and_their_eV_above_it_on_the_structures_mesh": [["Ta to 1 N and 4 Ta; N to 2 Ta", 0.0], ["Ta to 2 N and 4 Ta; N to 2 Ta", 0.52], ["Ta to 2 N and 4 Ta; N to 2 Ta", 0.53], ["Ta to 1 N and 3 Ta; N to 2 Ta", 0.79]], "structure_Å": "Ta1 0.00 0.00 1.16; N2 -1.33 1.31 0.85; Ta(s) 0.94 0.20 -1.32; Ta(s) -2.51 0.24 -0.69; Ta(s) -0.46 2.67 -0.43; Ta(s) -0.46 -2.28 -0.51; N(s) 1.31 -1.33 0.16"}, "run_times": ["a search for a fragment's poses with the learned potential PET-MAD (98 atoms): 290 s on 16 vCPUs (Intel Xeon).", "relaxations with a learned potential, and not DFT (98 atoms): 8 s on one shared H100.", "rev-vdW-DF2 relaxation of a slab, 5 runs (96 to 98 atoms): 72 to 596 s each on 16 vCPUs (AMD EPYC, Intel Xeon).", "rev-vdW-DF2 single point on a slab, with a search for lower electronic states, 3 runs (96 to 98 atoms): 51 to 1,028 s each on 16 vCPUs (Intel Xeon).", "r²SCAN+rVV10 single point on a slab, with a search for lower electronic states, 2 runs (96 to 98 atoms): 514 to 588 s each on 16 vCPUs (Intel Xeon).", "optB88-vdW single point on a slab, with a search for lower electronic states, 2 runs (96 to 98 atoms): 78 to 95 s each on 16 vCPUs (AMD EPYC).", "RPBE single point on a slab, with a search for lower electronic states, 2 runs (96 to 98 atoms): 78 to 153 s each on 16 vCPUs (AMD EPYC, Intel Xeon).", "rev-vdW-DF2 force constants of an adsorbate by finite differences in the DFT code (98 atoms): 634 s on 16 vCPUs (Intel Xeon)."]}